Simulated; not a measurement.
{"formula": "NaRaIrH6", "space_group": "F-43m", "property": "orbital make-up of the electronic states", "method": {"name": "r²SCAN, with Löwdin's projections of the states", "program": "our DFT code", "known_error": "In our tests on 61 crystals, our DFT code and VASP agreed within 0.05 eV on a centre and 1 point on a share nine times in ten, but another choice of orbitals often changes a share by 10 to 60% of itself, and typically moves a centre by 0.1 eV, or by 0.3 for an early metal's d and 0.7 for a metal's p."}, "notes": ["Our DFT code projects the states on free atoms' orbitals, made orthogonal by Löwdin's method, and our own script averages over energy, so counts and shares are approximate.", "A shell's centre is the mean energy of the middle 80% of its filled states, over all its element's atoms, and its marks are the means around their 10% and 90% points. Its count includes its share of the bonds, so a formally empty shell has one too.", "Energies are from the valence-band top, and states are counted down to −12 eV. A shell may have gaps between its marks, so its centre is a mean and needn't be a level. Weight in a distant band can pull a mark far out, and the centre too.", "The shares of the highest filled and the lowest empty state are means over any states that are degenerate with them. Those within 0.3 eV can differ, since a flatter band nearby can outweigh that state.", "The rest of the states lies in shells that aren't named, such as most elements' outer s, or in no orbital, as between the atoms. Most metals' empty p shells aren't projected on, so their neighbours' counts and shares take in part of that weight.", "The empty d shell of Ra is projected on for the shares, and not for the counts.", "The d shell of Ra is wide enough to take in part of the neighbours' states, so its weight in the filled states can be too high.", "These states are calculated without spin–orbit coupling, which would split Ir 5d.", "The remaining notes are on the crystal's structure and ground state.", "Nearly all the compounds of Ra from which the hull is built are copies of like elements' compounds, so a missing competing phase is likelier than usual.", "The gap in r²SCAN is typically 20 to 30% too narrow, by our tests.", "With spin–orbit coupling a gap in r²SCAN is usually too narrow, so it needn't be nearer the real one than the gap without."], "structure": {"cell": {"a": 7.977}, "sites": [["Na", "4a", 0, 0, 0], ["Ra", "4b", 0.5, 0.5, 0.5], ["Ir", "4c", 0.25, 0.25, 0.25], ["H", "24g", 0.0401, 0.25, 0.25]], "relaxed_in": "r²SCAN", "starting_structure": "a calculated one, made by putting other elements into a structure from the Materials Project or the Crystallography Open Database, with its cell estimated from like compounds, by learned potentials and a fit to DFT's volumes"}, "values": {"filled_shells": {"Ir 5d": {"electrons_per_atom": 8.2, "centre_eV": -1.06, "lower_mark_eV": -3.9, "upper_mark_eV": 0.0}, "H 1s": {"electrons_per_atom": 1.3, "centre_eV": -2.17, "lower_mark_eV": -5.2, "upper_mark_eV": -0.8}}, "shares_within_0.3_eV_of_the_valence_band_top_percent": {"Ir 5d": 90, "H 1s": 4, "Ra 6d": 3, "the rest": 3}, "shares_within_0.3_eV_of_the_conduction_band_bottom_percent": {"Ra 6d": 48, "Ir 5d": 27, "H 1s": 17, "the rest": 8}, "shares_of_the_highest_filled_state_percent": {"Ir 5d": 96, "the rest": 3}, "shares_of_the_lowest_empty_state_percent": {"Ra 6d": 45, "Ir 5d": 28, "H 1s": 19, "the rest": 8}}, "ground_state": {"method": "r²SCAN", "program": "our DFT code", "energy_above_hull_meV_per_atom": 0, "magnetic_order": "none"}, "run_times": {"this_property": ["Our DFT code, r²SCAN single point with density of states, 2 runs (9 atoms, 6×6×6 k-mesh, 12×12×12 k-mesh for the density of states): 22 to 24 s each on 4 vCPUs (Intel Xeon).", "Of these, the runs added for the analysis of the shells (methods run: r²SCAN) used 96 vCPU-seconds.", "Of these, the runs added for the analysis of the band edges (methods run: r²SCAN) used 88 vCPU-seconds.", "A calculation may also rest on runs that weren't added for it."]}}